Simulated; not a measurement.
{"material": "amorphous Sc₀.₉Sr₀.₁O₁.₄₅ on 4H-SiC", "family": "amorphous insulators on GaN and silicon carbide", "design": {"channel": "4H-SiC", "host": "Sc", "guest": "Sr", "share": 0.1, "nitrogen": 0}, "what": "one cell of amorphous Sc₀.₉Sr₀.₁O₁.₄₅", "formula": "Sc38Sr4O61", "method": "Quenched from the melt with the learned potential PET-MAD, which also gave the vibrations, and relaxed with its cell in r²SCAN (our DFT code). The gap with vibrations is from one snapshot, so its difference from the gap at rest is noisy. A gap is at Γ. It passes over one filled level for every 20 anions, and up to as many empty ones that are spread over fewer than ten atoms. The optical permittivity is from r²SCAN in VASP.", "check_against_measurements": {"summary": "Barriers for holes were compared with 18 photoemission values from three groups, mostly of simple oxides on GaN. A change of insulator within one group's values was 0.63 eV off, against 1.03 eV for predicting no change, but among the metal oxides alone it was hardly better than predicting no change. Barriers for electrons failed the same check (1.6 eV off, no better than no change), and oxynitrides, the interface's own dipole and the other properties are unchecked.", "properties": {"barrier for holes": {"bar": "missed, with an error in a change of 0.63 eV, where 0.5 was allowed and predicting no change gives 1.03", "least_change_taken_as_resolved": "0.65 eV"}}, "failed": {"barrier for electrons": "an error in a change of 1.63 eV, against a bar of 0.50 and 1.60 for predicting no change"}}, "known_limit": "Against 12 measured cases on GaN and SiC, ten of this method's conduction edges were within about 0.8 eV, as often high as low. MgO's was about 3 eV too low, and that of an oxide of Al and Ti 1.5 eV too high. So a change in the barrier for electrons between insulators was no better than predicting none.", "caveats": ["By our own rule, a cell is partly crystallised if its cations' strongest Bragg peak is over half a perfect crystal's. Glassy ones have 0.15 to 0.4 of it, and some lie between.", "The hybrid's gaps of these glasses can miss those of real films by about 2 eV either way. Silica's is 9.9 eV against a measured 8.9 (Afanas'ev and Stesmans, 2000), and MgO's barriers on GaN are 2.3 eV for holes and 0.1 for electrons, against a measured 1.2 and 2.8 (Supardan and colleagues, 2019)."], "quench_ps": 13.8, "partly_crystallised": false, "gap_ev": {"r2scan": 4.276, "hse06": 5.347, "dielectric_dependent_pbe0": 6.19, "dielectric_dependent_pbe0_with_vibrations": 5.868}, "cations": {"Sc": {"anions_around": 5.553, "median_bond_angstrom": 2.08}, "Sr": {"anions_around": 6.5, "median_bond_angstrom": 2.579}}, "largest_force_left_ev_angstrom": 0.041, "structure_from_learned_potential": {"lattice_angstrom": [[11.261, 0.0, 0.0], [0.0, 11.261, 0.0], [0.0, 0.0, 11.261]], "sites_fractional": [["Sc", 0.0705, 0.9548, 0.6275], ["Sc", 0.3971, 0.5094, 0.3666], ["O", 0.5272, 0.3766, 0.3021], ["Sc", 0.0762, 0.2333, 0.0706], ["O", 0.1228, 0.8354, 0.1102], ["O", 0.0192, 0.1647, 0.6683], ["O", 0.1962, 0.3176, 0.5456], ["Sc", 0.1397, 0.9887, 0.2019], ["O", 0.1766, 0.0558, 0.5102], ["O", 0.1002, 0.4233, 0.039], ["Sc", 0.8864, 0.8813, 0.3703], ["O", 0.4901, 0.7937, 0.1474], ["Sc", 0.8026, 0.929, 0.6763], ["O", 0.7508, 0.8025, 0.7906], ["Sc", 0.8283, 0.012, 0.096], ["Sc", 0.7349, 0.7551, 0.9723], ["Sc", 0.2407, 0.4907, 0.1261], ["Sc", 0.9116, 0.1742, 0.297], ["O", 0.7592, 0.9051, 0.2423], ["O", 0.0951, 0.5559, 0.2214], ["Sc", 0.3955, 0.797, 0.3011], ["O", 0.3078, 0.6406, 0.266], ["Sc", 0.2054, 0.2512, 0.3784], ["O", 0.3327, 0.9213, 0.9727], ["O", 0.7361, 0.6695, 0.1279], ["Sc", 0.9908, 0.4295, 0.2932], ["O", 0.6314, 0.8979, 0.6067], ["O", 0.012, 0.2811, 0.3944], ["O", 0.2752, 0.9265, 0.3034], ["O", 0.2811, 0.3032, 0.7594], ["O", 0.4811, 0.4644, 0.7916], ["Sc", 0.3464, 0.9551, 0.7922], ["O", 0.5433, 0.2561, 0.6665], ["Sc", 0.4342, 0.3072, 0.8573], ["O", 0.9123, 0.9386, 0.5346], ["Sc", 0.626, 0.0311, 0.303], ["Sc", 0.2993, 0.4378, 0.6227], ["Sr", 0.9642, 0.364, 0.5986], ["O", 0.4465, 0.4291, 0.5272], ["O", 0.3224, 0.3582, 0.9949], ["O", 0.5547, 0.8732, 0.3589], ["Sc", 0.3391, 0.0096, 0.462], ["Sc", 0.0737, 0.6472, 0.7487], ["O", 0.761, 0.4418, 0.74], ["O", 0.846, 0.6193, 0.9126], ["O", 0.7571, 0.7429, 0.4192], ["Sc", 0.2533, 0.7697, 0.0173], ["Sr", 0.9531, 0.6768, 0.1222], ["O", 0.3891, 0.8108, 0.4928], ["O", 0.0303, 0.0553, 0.032], ["O", 0.8873, 0.8552, 0.021], ["Sr", 0.4156, 0.2397, 0.1602], ["Sc", 0.953, 0.1242, 0.8285], ["O", 0.3853, 0.0504, 0.6348], ["Sc", 0.1687, 0.395, 0.8757], ["Sc", 0.6054, 0.4308, 0.6555], ["O", 0.9572, 0.9473, 0.7814], ["O", 0.3695, 0.1801, 0.3996], ["O", 0.8389, 0.5136, 0.3191], ["Sc", 0.5906, 0.7589, 0.4985], ["O", 0.7575, 0.1331, 0.2324], ["O", 0.7407, 0.0843, 0.7304], ["Sc", 0.1498, 0.637, 0.3686], ["O", 0.5334, 0.203, 0.9539], ["O", 0.1374, 0.7835, 0.6265], ["O", 0.2752, 0.5792, 0.4937], ["O", 0.5276, 0.9816, 0.8175], ["O", 0.6126, 0.6463, 0.6462], ["Sc", 0.2975, 0.7178, 0.611], ["Sc", 0.7796, 0.6207, 0.746], ["Sc", 0.5699, 0.0777, 0.6406], ["Sc", 0.0352, 0.8971, 0.9416], ["O", 0.1832, 0.018, 0.7667], ["O", 0.8208, 0.1496, 0.9555], ["O", 0.0541, 0.2562, 0.8928], ["O", 0.1205, 0.7452, 0.8933], ["O", 0.2591, 0.5765, 0.7372], ["O", 0.9983, 0.7444, 0.3599], ["O", 0.0425, 0.4757, 0.7793], ["O", 0.9767, 0.0097, 0.2738], ["O", 0.3887, 0.7794, 0.7579], ["Sc", 0.4173, 0.6138, 0.857], ["Sc", 0.8961, 0.6318, 0.4594], ["Sc", 0.5739, 0.8084, 0.7596], ["Sc", 0.5224, 0.2739, 0.4612], ["O", 0.916, 0.6456, 0.6384], ["O", 0.9433, 0.2933, 0.1686], ["O", 0.2754, 0.3932, 0.2811], ["O", 0.5977, 0.1112, 0.4632], ["O", 0.1816, 0.167, 0.2037], ["O", 0.0365, 0.521, 0.4483], ["Sc", 0.6614, 0.0979, 0.8961], ["Sc", 0.4976, 0.9381, 0.0503], ["O", 0.5512, 0.6236, 0.3587], ["O", 0.675, 0.9535, 0.0098], ["Sc", 0.2015, 0.1697, 0.6588], ["Sr", 0.8746, 0.4064, 0.9287], ["Sc", 0.6514, 0.757, 0.2458], ["Sc", 0.6657, 0.4791, 0.3459], ["O", 0.5671, 0.7037, 0.9046], ["O", 0.5016, 0.0496, 0.1821], ["O", 0.3134, 0.6049, 0.0015], ["O", 0.6806, 0.3902, 0.4916]]}, "structure_after_r2scan": {"lattice_angstrom": [[11.265, 0.01, 0.201], [0.01, 11.248, 0.021], [0.201, 0.021, 11.144]], "sites_fractional": [["Sc", 0.0676, 0.9529, 0.6261], ["Sc", 0.3839, 0.5048, 0.3717], ["O", 0.5199, 0.3773, 0.3011], ["Sc", 0.1107, 0.2352, 0.0554], ["O", 0.1382, 0.8275, 0.0921], ["O", 0.0248, 0.1581, 0.6762], ["O", 0.1843, 0.3046, 0.5471], ["Sc", 0.1592, 0.9699, 0.1957], ["O", 0.1839, 0.0481, 0.5155], ["O", 0.0907, 0.5159, 0.0024], ["Sc", 0.887, 0.8789, 0.3661], ["O", 0.4973, 0.7983, 0.1471], ["Sc", 0.8035, 0.935, 0.6744], ["O", 0.748, 0.8104, 0.7871], ["Sc", 0.8323, 0.0106, 0.0919], ["Sc", 0.7517, 0.7691, 0.9683], ["Sc", 0.2272, 0.5006, 0.1286], ["Sc", 0.9549, 0.1627, 0.2677], ["O", 0.7588, 0.9057, 0.239], ["O", 0.086, 0.5478, 0.2329], ["Sc", 0.3983, 0.7828, 0.302], ["O", 0.2974, 0.6345, 0.2726], ["Sc", 0.2026, 0.2431, 0.3803], ["O", 0.3301, 0.9373, 0.9887], ["O", 0.7481, 0.6732, 0.1201], ["Sc", 0.98, 0.4237, 0.3017], ["O", 0.6283, 0.8964, 0.6082], ["O", 0.0062, 0.2681, 0.3933], ["O", 0.2822, 0.9169, 0.3089], ["O", 0.2777, 0.3032, 0.7636], ["O", 0.5137, 0.4382, 0.8284], ["Sc", 0.3477, 0.963, 0.806], ["O", 0.5388, 0.255, 0.6692], ["Sc", 0.4429, 0.2824, 0.8241], ["O", 0.9149, 0.9403, 0.5296], ["Sc", 0.6362, 0.0357, 0.3044], ["Sc", 0.2658, 0.4418, 0.6214], ["Sr", 0.9603, 0.3523, 0.6034], ["O", 0.424, 0.4198, 0.5325], ["O", 0.2569, 0.3418, 0.0265], ["O", 0.5485, 0.879, 0.361], ["Sc", 0.347, 0.0025, 0.4635], ["Sc", 0.0248, 0.6576, 0.753], ["O", 0.7606, 0.443, 0.7358], ["O", 0.8757, 0.6316, 0.886], ["O", 0.7454, 0.74, 0.412], ["Sc", 0.2642, 0.7629, 0.9812], ["Sr", 0.9736, 0.6776, 0.1078], ["O", 0.3899, 0.8047, 0.5132], ["O", 0.0405, 0.0692, 0.0104], ["O", 0.902, 0.8618, 0.0144], ["Sr", 0.4143, 0.2458, 0.1602], ["Sc", 0.9654, 0.1328, 0.844], ["O", 0.3842, 0.0563, 0.6438], ["Sc", 0.1709, 0.4285, 0.8716], ["Sc", 0.6035, 0.4323, 0.6584], ["O", 0.9523, 0.9506, 0.78], ["O", 0.3688, 0.1741, 0.3964], ["O", 0.8267, 0.5077, 0.3179], ["Sc", 0.5784, 0.7613, 0.5001], ["O", 0.7874, 0.1297, 0.2359], ["O", 0.7303, 0.0881, 0.7254], ["Sc", 0.1372, 0.6315, 0.3817], ["O", 0.5146, 0.187, 0.9513], ["O", 0.126, 0.7776, 0.628], ["O", 0.2613, 0.5834, 0.5049], ["O", 0.5283, 0.9787, 0.8249], ["O", 0.5936, 0.6408, 0.6518], ["Sc", 0.2898, 0.713, 0.6368], ["Sc", 0.7571, 0.6211, 0.7523], ["Sc", 0.571, 0.0736, 0.638], ["Sc", 0.0542, 0.9055, 0.9254], ["O", 0.1777, 0.0121, 0.7829], ["O", 0.8175, 0.1512, 0.9564], ["O", 0.0427, 0.2911, 0.8939], ["O", 0.1285, 0.7511, 0.8709], ["O", 0.3079, 0.5614, 0.7503], ["O", 0.9908, 0.7374, 0.3629], ["O", 0.0829, 0.4922, 0.7271], ["O", 0.9902, 0.9841, 0.258], ["O", 0.3812, 0.783, 0.7932], ["Sc", 0.4438, 0.5933, 0.8637], ["Sc", 0.8786, 0.6271, 0.4571], ["Sc", 0.5705, 0.8098, 0.7659], ["Sc", 0.5115, 0.2754, 0.4618], ["O", 0.8874, 0.6568, 0.6338], ["O", 0.9763, 0.3083, 0.1525], ["O", 0.2681, 0.3897, 0.2875], ["O", 0.596, 0.1147, 0.4639], ["O", 0.1649, 0.1533, 0.2136], ["O", 0.019, 0.5136, 0.4571], ["Sc", 0.662, 0.0974, 0.8955], ["Sc", 0.4978, 0.9492, 0.0559], ["O", 0.5363, 0.6285, 0.3557], ["O", 0.6795, 0.95, 0.0079], ["Sc", 0.2046, 0.1653, 0.6628], ["Sr", 0.8765, 0.4145, 0.9584], ["Sc", 0.6547, 0.7591, 0.242], ["Sc", 0.6532, 0.4839, 0.3438], ["O", 0.5971, 0.6852, 0.8958], ["O", 0.5165, 0.0628, 0.1849], ["O", 0.3329, 0.6003, 0.0084], ["O", 0.6636, 0.395, 0.4907]]}, "run_times": ["r²SCAN and HSE06 on the channel's crystal in our DFT code (8 atoms): 8 s on 16 vCPUs (Intel Xeon).", "melt, quench and vibrations of the glass with PET-MAD, 6 runs (103 atoms): 1,212 to 1,484 s each on 4 vCPUs (Intel Xeon).", "r²SCAN relaxation of the glass in our DFT code, 6 runs (103 atoms): 167 to 566 s each on 16 vCPUs (AMD EPYC, Intel Xeon).", "levels of the glass in our DFT code, once with HSE06 and twice with dielectric-dependent PBE0, 6 runs (103 atoms): 235 to 528 s each on 16 vCPUs (AMD EPYC, Intel Xeon).", "melt and quench of the insulator on the channel with PET-MAD, 10 runs (278 atoms): 946 to 2,512 s each on 16 vCPUs (AMD EPYC, Intel Xeon).", "r²SCAN relaxation of the stack in our DFT code, 10 runs (374 atoms): 227 to 465 s each on 16 vCPUs (AMD EPYC, Intel Xeon)."]}